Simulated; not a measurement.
{"what": "the F 1s, Si 2p and O 1s XPS lines at a defect", "defect": "a vacancy of O", "passivant": "2 F", "place": "0.5 Å into the amorphous InGaZnO₄ from interface 2, amorphous InGaZnO₄ over amorphous SiO₂", "stack": "amorphous SiO₂ on amorphous InGaZnO₄ (model 2)", "series": ["XPS lines: 2 F at the O vacancy of amorphous SiO₂ in a stack of amorphous SiO₂ on amorphous InGaZnO₄ (model 2), by its depth at interface 2, amorphous InGaZnO₄ over amorphous SiO₂"], "model": "The clean cell has 245 atoms and is 11.0 × 11.0 Å in the plane. It repeats 14 Å of amorphous InGaZnO₄ and 13 Å of amorphous SiO₂, with no vacuum. The periodic stack has 14 Å of amorphous InGaZnO₄ and 13 Å of amorphous SiO₂, with two abrupt interfaces and no hydrogen. Both glasses were melted and quenched together, with walls to keep their cations from mixing, on the learned potential NEP89, and then annealed on the learned potential PET-MAD, while a restraint kept the layers from polarising along the normal. This one was chosen from 8 that r²SCAN relaxed, by their energies, gaps, built-in fields and odd coordinations. r²SCAN aged it by keeping whichever of 280 local disturbances lowered it, and relaxed its atoms and its period at a fixed area. It is one model of many possible local structures.", "method": "XPS binding energies by ΔSCF in VASP 6.6.1, with plane waves to 420 eV and PAW potentials, in the screened hybrid HSE06, the meta-GGA r²SCAN and the GGA PBEsol, each self-consistent. A binding energy is the total energy with one core electron taken from one atom, less the ground state's, with the atoms held. The valence electrons relax about the hole. The hole is spherical and has no spin, and the other core electrons are frozen, so there are no multiplets, spin–orbit splittings, satellites or widths. The structures were relaxed beforehand in our DFT code's HSE06. The runs have the one k-point (¼, ¼, ¼). The electron leaves the cell, and the hole's periodic images are removed by this study's own solution of Komsa and Pasquarello's model, with the layers' calculated optical permittivities. That leaves a lone hole at its nearest interface, with the thick layer on each side going on for ever, and with any layer of under 8.5 Å between them as it is. No layer has free carriers. The defect has the lowest form that a search found near its site, from starts that were built by rule or proposed by learned potentials. It's named as it was built, and its bonds show what it became. Only a few of the added and near atoms have a hole. Most near ones were picked for a bond to an added atom or for the largest change of their potential in our DFT code, so they aren't typical. Each charge has the spin that a search for lower electronic states found in our DFT code, and keeps it with the hole. Of the charges that stayed at the defect, those given are up to three that HSE06 has lowest as the Fermi level crosses the upper half of the gap of amorphous InGaZnO₄, with the one at its top, and the neutral one of a bare O vacancy. None under −4 was tried, and those over +4 only for some impurities and added protons. The defect's own images are removed by that model too, with static permittivities, and its cell is lined up with the clean stack at the far atoms. The PAW files are F, Ga_d, In_d, O, Si_GW and Zn. VASP's warning from BRMIX comes once, as a charged cell's run starts from neutral atoms' densities, and is harmless there. Where mixing didn't settle, a run went on by direct minimisation, and any error from FEXCP is that first try's.", "known_errors": "Against measurements, this study's HSE06 values (r²SCAN's at metals) were off on average by 0.32 eV (28.4%) in 55 shifts of atoms at interfaces or defects (with the right sign in 50 of the 51 of 0.3 eV or more), 0.33 eV (12.1%) in 16 shifts between layers (with the right sign in 16 of the 16 of 0.3 eV or more) and 0.42 eV (42% of a typical shift of 1 eV) in 38 lines counted from another element's or from a metal's Fermi level. Our marks are 25% with nine right signs in ten for each of the first two groups, and 0.5 eV for the third. By those, the first misses. Without GeO₂'s values, whose miss led us to change Ge's PAW file, the first group was 0.29 eV (26.6%) off, and the first misses. 49 more measured values have no calculated one. A measured peak's assignment to a bonding is itself often inferred, and some were measured on another shell, as Ga's and Ge's 3d. Of the shifts in the first two groups, Si's 36 were 0.20 eV (10.8%) off; O's 12 were 0.50 eV (32.1%) off. As a test of the frozen core, HSE06's shifts between gas molecules were set against all-electron ΔSCF in PySCF: F 1s was, on average over 9 shifts, 0.05 eV (3%) off, mostly too large; Si 2p was, on average over 5 shifts, 0.26 eV (12%) too large; O 1s was, on average over 15 shifts, 0.02 eV (1%) off. In r²SCAN, a cell of twice the area moved six shifts in three clean stacks by up to 0.04 eV (4% of a shift of 1 eV), and a 4 × 4 mesh of k-points by up to 0.01. A shift between two layers includes this model's interface dipole. Its error can only be judged from the band offsets, which have the functional's own error too. In our DFT code's HSE06 its barrier for holes from amorphous InGaZnO₄ into amorphous SiO₂, as a mean over its interfaces, is 0.48 eV (30%) under one laboratory's measurement. Over this study's defects the size checks average 0.02, 0.03 and 0.07 eV at charges 0, ±1 and ±2 (about 9, 3 and 6% of the initial-state changes), though far-reaching forms have none. At ±3 and ±4, where few have one, the correction for the defect's images averages 0.4 eV (25%). No higher charge has one, so those are the least sure. ", "conventions": "A shift is positive where the binding energy is higher, and counts from a layer's mean line in the clean stack: Si 2p from that of the amorphous SiO₂ and O 1s from that of the amorphous InGaZnO₄. A mean line is that of the layer's regular inner atoms, with their mean initial state and the mean screening of up to three of them. A shift's initial-state part is that of the core's Kohn–Sham level in the ground state, and its final-state part is the rest, which comes from how the hole is screened. Each binding energy is calculated as a difference from the same line in a gas, and put on an absolute scale by the measured F 1s at 694.23 eV in HF (as given in Huang, J. Chem. Theory Comput., 20, 7990, 2024), Si 2p at 107.3 eV in SiH₄ (as given in Ozaki, arXiv:1607.05544, 2016) and O 1s at 539.9 eV in H₂O (as given in Huang, J. Chem. Theory Comput., 20, 7990, 2024). A shift uses no measured value. The valence edge of amorphous InGaZnO₄ is its bulk's, at the layer's middle in the clean stack, in each functional's own bands, and a crystal's includes spin–orbit coupling. Its distance from this cell's last filled level is our DFT code's, with r²SCAN's for PBEsol. A measurement from the Fermi level is higher by that level's height over the edge. An IAO charge is an atom's charge in our DFT code's intrinsic atomic orbitals, in HSE06, without the hole. Atoms keep their numbers in the clean stack. A depth counts from the plane that divides two layers, which an interface's own atoms can lie on either side of. Interface 1 is amorphous InGaZnO₄ under amorphous SiO₂. Interface 2 is amorphous InGaZnO₄ over amorphous SiO₂. Added atoms follow the last. A change is an atom's binding energy with the defect, less its own in the clean stack. Places in Å count from the defect's centre, with z across the layers.", "mean_lines_of_the_clean_stack": [{"line": "O 1s", "layer": "amorphous InGaZnO₄", "inner_atoms": 46, "of_which_a_hole_counts_in_the_mean": 3, "shift_eV": "the zero", "O 1s binding energy from the valence edge of amorphous InGaZnO₄, eV": {"HSE06": 527.93, "r²SCAN": 528.75, "PBEsol": 529.07}, "standard_deviation_of_their_initial_state_shifts_in_PBEsol_eV": 0.33, "slope_of_the_layer's_initial_state_shifts_along_z_in_PBEsol_eV_per_nm": -0.07, "part of the line that is screening by the other layers, in the continuum model, eV": 0.04}, {"line": "Si 2p", "layer": "amorphous SiO₂", "inner_atoms": 18, "of_which_a_hole_counts_in_the_mean": 3, "shift_eV": "the zero", "Si 2p binding energy from the valence edge of amorphous InGaZnO₄, eV": {"HSE06": 100.71, "r²SCAN": 101.47, "PBEsol": 101.47}, "standard_deviation_of_their_initial_state_shifts_in_PBEsol_eV": 0.28, "slope_of_the_layer's_initial_state_shifts_along_z_in_PBEsol_eV_per_nm": -0.48, "part of the line that is screening by the other layers, in the continuum model, eV": -0.09}, {"line": "O 1s", "layer": "amorphous SiO₂", "inner_atoms": 34, "of_which_a_hole_counts_in_the_mean": 3, "shift_eV": {"HSE06": 1.82, "r²SCAN": 1.83, "PBEsol": 1.73}, "O 1s binding energy from the valence edge of amorphous InGaZnO₄, eV": {"HSE06": 529.75, "r²SCAN": 530.58, "PBEsol": 530.8}, "standard_deviation_of_their_initial_state_shifts_in_PBEsol_eV": 0.21, "slope_of_the_layer's_initial_state_shifts_along_z_in_PBEsol_eV_per_nm": -0.48, "part of the line that is screening by the other layers, in the continuum model, eV": -0.09}], "the_same_atoms_in_the_clean_stack": [{"atom": "Si161", "place": "0.3 Å into the amorphous SiO₂ from interface 2", "bonds_angstrom": {"O101": 1.614, "O201": 1.623, "O223": 1.651, "O137": 1.651}, "iao_charge": 1.76, "Si 2p shift, eV": {"HSE06": -0.21, "r²SCAN": -0.25, "PBEsol": -0.27}, "parts_of_PBEsol's_shift_eV": {"initial_state": 0.13, "final_state": -0.4}}, {"atom": "O100", "place": "1.8 Å into the amorphous SiO₂ from interface 2", "bonds_angstrom": {"Si162": 1.587, "In31": 2.049}, "bond_angles_degrees": [128], "iao_charge": -0.93, "O 1s shift, eV": {"HSE06": -0.35, "r²SCAN": -0.34, "PBEsol": -0.37}, "parts_of_PBEsol's_shift_eV": {"initial_state": -1.37, "final_state": 1.0}}], "with_the_defect": [{"charge": "0", "net_spin_moment_mu_B": 0, "Fermi levels at which our DFT code's HSE06 has it lowest of the charges that stayed at the defect, in eV over the valence edge of amorphous InGaZnO₄ where that layer comes nearest, in a gap of 2.62 eV": [0.0, 2.62], "place": "at interface 2", "new_bonds_angstrom": {"In31–F246": 2.24, "In39–F246": 2.1, "Si161–F247": 1.58}, "atoms_with_a_hole": [{"atom": "F246", "which": "added", "place": "0.9 Å into the amorphous InGaZnO₄ from interface 2", "bonds_angstrom": {"In39": 2.104, "In31": 2.238}, "bond_angles_degrees": [111], "iao_charge": -0.55, "F 1s binding energy from the valence edge of amorphous InGaZnO₄, eV": {"HSE06": 681.86, "r²SCAN": 682.74, "PBEsol": 682.86}}, {"atom": "F247", "which": "added", "place": "1.5 Å into the amorphous SiO₂ from interface 2", "bonds_angstrom": {"Si161": 1.578}, "iao_charge": -0.53, "F 1s binding energy from the valence edge of amorphous InGaZnO₄, eV": {"HSE06": 683.91, "r²SCAN": 684.75, "PBEsol": 684.83}}, {"atom": "Si161", "which": "bonded to the added F", "place": "0.9 Å into the amorphous SiO₂ from interface 2", "bonds_angstrom": {"F247": 1.578, "O201": 1.621, "O137": 1.624, "O223": 1.644}, "iao_charge": 1.84, "Si 2p shift, eV": {"HSE06": 0.41, "r²SCAN": 0.36, "PBEsol": 0.28}, "parts_of_PBEsol's_shift_eV": {"initial_state": 0.44, "final_state": -0.16}, "change_eV": {"HSE06": 0.62, "r²SCAN": 0.61, "PBEsol": 0.55}, "parts_of_PBEsol's_change_eV": {"initial_state": 0.31, "final_state": 0.24}}, {"atom": "O100", "which": "2.7 Å from the defect's centre", "place": "1.7 Å into the amorphous SiO₂ from interface 2", "bonds_angstrom": {"Si162": 1.585, "In31": 2.052}, "bond_angles_degrees": [130], "iao_charge": -0.93, "O 1s shift, eV": {"HSE06": -0.53, "r²SCAN": -0.52, "PBEsol": -0.53}, "parts_of_PBEsol's_shift_eV": {"initial_state": -1.54, "final_state": 1.01}, "change_eV": {"HSE06": -0.18, "r²SCAN": -0.18, "PBEsol": -0.16}, "parts_of_PBEsol's_change_eV": {"initial_state": -0.17, "final_state": 0.01}}], "near_atoms_angstrom": {"F246": [-0.16, 0.42, 0.92], "F247": [0.29, -0.49, -1.45], "Si161": [-0.97, -1.27, -0.91], "O137": [-0.3, -2.31, 0.14], "In31": [1.11, 2.11, 0.18], "O223": [-2.32, -0.47, -0.41], "O100": [0.22, 2.05, -1.68], "In39": [0.61, -0.35, 2.72], "O236": [2.17, -1.34, 1.78], "Zn42": [1.76, -2.58, 0.22], "O124": [2.91, 1.21, -0.61], "O68": [1.83, 1.59, 2.14], "O217": [-0.6, 3.24, 0.74], "O201": [-1.49, -2.08, -2.22], "Si162": [0.87, 2.17, -3.12], "O70": [-0.72, -1.8, 3.38], "O231": [-0.52, 1.32, 3.7], "In21": [-1.55, 2.85, 2.58], "O216": [2.26, 1.33, -3.23], "Si173": [-2.41, -1.47, -3.41], "O232": [-1.5, -0.65, -4.44]}, "PBEsol's initial-state changes of the near atoms' lines, with no hole, eV": {"Si161 2p": 0.31, "O137 1s": 0.13, "In31 3d": 0.03, "O223 1s": 0.03, "O100 1s": -0.17, "In39 3d": -0.07, "O236 1s": 0.06, "Zn42 2p": 0.04, "O124 1s": -0.06, "O68 1s": -0.06, "O217 1s": -0.06, "O201 1s": -0.05, "Si162 2p": -0.03, "O70 1s": 0.1, "O231 1s": 0.01, "In21 3d": 0.01, "O216 1s": -0.11, "Si173 2p": -0.14, "O232 1s": 0.01}}], "agreement_of_the_functionals_on_the_changes": {"margin": 0.1, "all methods": {"on_each_atom's_sign": {"agree": 2, "disagree": 0}, "on_each_pair's_order": {"agree": 1, "disagree": 0}}, "r²SCAN against HSE06": {"on_each_atom's_sign": {"agree": 2, "disagree": 0}, "on_each_pair's_order": {"agree": 1, "disagree": 0}, "mean_difference": -0.005, "mean_absolute_difference_as_percent_of_the_mean_size": 1.3, "mean_absolute_difference_in_changes_between_atoms_as_percent_of_their_mean_size": 1.3}, "PBEsol against HSE06": {"on_each_atom's_sign": {"agree": 2, "disagree": 0}, "on_each_pair's_order": {"agree": 1, "disagree": 0}, "mean_difference": -0.025, "mean_absolute_difference_as_percent_of_the_mean_size": 11.2, "mean_absolute_difference_in_changes_between_atoms_as_percent_of_their_mean_size": 11.2}}, "median minutes for one hole on 32 CPUs, with each functional starting from the last one's orbitals": {"PBEsol": 6.2, "r²SCAN": 6.0, "HSE06": 66.1}, "run_times": ["single points of the ground state in VASP, in PBEsol, then r²SCAN, then HSE06, 2 runs (245 to 246 atoms): 4,567 to 5,014 s each on 32 vCPUs (AMD EPYC).", "single points with a core hole in VASP, in PBEsol, then r²SCAN, then HSE06, 15 runs (245 to 246 atoms): 3,062 to 7,090 s each on 32 vCPUs (AMD EPYC, Intel Xeon)."]}